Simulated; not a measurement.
{"fragment": "SiBrCl3", "formula": "SiBrCl3", "face": "Mo₃Si(110)", "about": "Part of a network of reactions for the thermal atomic layer deposition of Mo3Si on itself. The slab was cut from the crystal at rev-vdW-DF2's lattice (a = 4.891 Å), and is 6.7 Å thick, with its lowest 44% of atoms held and Si outermost. In rev-vdW-DF2 it had the lowest surface energy of 15 endings of 5 low-index faces that aren't polar, each in its smallest cell, at chemical potentials midway between those of the film's equilibria with its two neighbouring solids. In rev-vdW-DF2's tests of this slab with Cl, CO and an adatom, a finer k-mesh than the energies' moved an energy of adsorption by up to 0.008 eV (0.5%), a wider cell (where the site was the same) by 0.005 eV (0.3%), and more held layers by 0.05 eV (3.1%), where the percentages are of those energies' mean size.", "method": "Plane-wave PAW DFT. rev-vdW-DF2 made the structures and vibrations, from starts that learned potentials proposed, and r²SCAN+rVV10, optB88-vdW and RPBE are single points on those structures. optB88-vdW is close kin to rev-vdW-DF2, so their agreement shows little, and RPBE has no dispersion, so it binds large fragments too weakly. A star marks what is adsorbed. Each fragment is alone in its cell on a clean face, where a film that grows is crowded and rough. Energies are electronic, with no zero-point energy unless they say so. The slab is Mo48Si24, with its lowest 32 atoms held, in a cell of 1.35 nm² by 25 Å, with a dipole correction. Its k-mesh is 2×2 shifted for structures and 3×3 shifted for energies, which are extrapolated from a Gaussian smearing of 0.2 eV. Each energy had a search for lower electronic states. rev-vdW-DF2's also tested for a magnet, and the other methods have spin only where it found one. Free molecules and solids were relaxed in rev-vdW-DF2 too, in cells and meshes of their own, and each method has one cutoff for them and the slab. Atoms count as bonded within 1.22 times the sum of their covalent radii plus 0.1 Å, and hollows of different stacking aren't told apart. Wavenumbers are with the slab held still, so by the reduced mass the stretch of a bond to one of its atoms is too low, by up to about half where that atom is much the lighter.", "search": "The learned potential PET-MAD relaxed 112 starts, which were made by bringing the free molecule down onto the face, so a form that lies behind a barrier isn't among them. It then tried 96 changes to the lowest. Another learned potential relaxed 144 more starts. DFT relaxed 5 of the proposed structures.", "known_errors": ["Against 9 binding energies of H, O and small molecules on Ru, Rh and Ir, derived from measurements, the mean absolute error was 0.33 eV (29% of the mean size) in rev-vdW-DF2, 0.49 (43%) in r²SCAN+rVV10, 0.33 (29%) in optB88-vdW and 0.29 (25%) in RPBE. In rev-vdW-DF2, all of them were too strong. RPBE's error is mostly that of NH₃ and two alkanes, which it binds too weakly or not at all. In rev-vdW-DF2, 7 differences between them of over 0.2 eV (0.61 on average) were 25% off, and 100% had the right sign. So rev-vdW-DF2 missed our pass mark (0.2 eV and 25%, with differences under 50% off and 85% right in sign). Trends between faces are barely tested. No measured case had a halogen, a precursor or a large ligand, or was on Mo or a compound.", "A random 75 early fragments were searched again, about three times as hard and from another seed. In rev-vdW-DF2 that found a state over 0.1 eV lower (3% of a mean formation energy) in 6 of them, by at most 0.8 eV. The larger ones among them had had about 50 to 65 starts on PET-MAD, where later ones have 112."], "adsorption_energy_eV": {"reaction": "SiBrCl3(g) → SiBrCl3*", "rev-vdW-DF2": -0.51, "r²SCAN+rVV10": -0.55, "optB88-vdW": -0.6, "RPBE": 0.34, "range": "0.94 eV, 188% of their mean size (0.09 eV without RPBE)", "signs": "differ, but only by RPBE's"}, "formation_energy_eV": {"reaction": "3 HCl(g) + SiH4(g) + HBr(g) → SiBrCl3* + 4 H2(g)", "rev-vdW-DF2": -3.62, "r²SCAN+rVV10": -3.81, "optB88-vdW": -3.81, "RPBE": -2.37, "range": "1.44 eV, 42% of their mean size (0.19 eV without RPBE)", "signs": "agree"}, "desorption": {"about": "Whole, by detailed balance with an ideal gas, assuming that every collision sticks with no barrier, on 15 sites a nm². It may react sooner. The adsorbate's atoms vibrate harmonically on a rigid slab, with imaginary modes and those under 50 cm⁻¹ raised to that, which understates the entropy of what is loosely bound.", "°C": [200, 300, 400], "rev-vdW-DF2_zero_point_change_on_adsorbing_eV": 0.01, "free_energy_of_adsorption_at_10_Pa_eV": {"rev-vdW-DF2": [0.74, 0.99, 1.24], "r²SCAN+rVV10": [0.71, 0.96, 1.2], "optB88-vdW": [0.66, 0.91, 1.15]}, "log10_rate_constant_per_s": {"rev-vdW-DF2": [11.7, 12.4, 12.9], "r²SCAN+rVV10": [11.3, 12.1, 12.7], "optB88-vdW": [10.8, 11.7, 12.3], "range": [0.9, 0.7, 0.6]}, "unbound_at_this_structure_or_too_weakly_bound_for_a_rate_in": ["RPBE"]}, "in_rev-vdW-DF2": {"bonded": "Br to 1 Mo", "bonds_to_the_slab_Å": {"Br5–Mo(s)": [2.97]}, "own_bonds_Å": {"Cl1–Si2": 2.04, "Si2–Cl3": 2.04, "Si2–Cl4": 2.04, "Si2–Br5": 2.25}, "bader_charge_e": -0.04, "bader_charges_e": {"Cl1": -0.73, "Si2": 2.73, "Cl3": -0.72, "Cl4": -0.71, "Br5": -0.62}, "work_function_eV": {"clean": 4.7, "with_it": 4.37}, "d_band_centre_of_the_bonded_atoms_when_clean_eV": -0.28, "largest_move_of_a_slab_atom_Å": 0.09, "wavenumbers_cm-1": "13 26 29 40 43 58 120 126 167 182 187 321 491 575 584", "poses_and_their_eV_above_it_on_the_structures_mesh": [["Br to 1 Mo", 0.0], ["Br to 1 Mo", 0.02], ["no bond to the slab", 0.06]], "structure_Å": "Cl1 0.00 0.00 2.99; Si2 0.53 1.87 3.61; Cl3 2.54 2.14 3.39; Cl4 0.03 2.10 5.57; Br5 -0.59 3.42 2.44; Mo(s) -0.67 2.97 -0.50"}, "run_times": ["a search for a fragment's poses with the learned potential PET-MAD (77 atoms): 736 s on 16 vCPUs (AMD EPYC).", "relaxations with a learned potential, and not DFT (77 atoms): 6 s on one shared H100.", "rev-vdW-DF2 relaxation of a slab, 7 runs (72 to 77 atoms): 31 to 194 s each on 16 vCPUs (AMD EPYC, Intel Xeon).", "rev-vdW-DF2 single point on a slab, with a search for lower electronic states, 3 runs (72 to 77 atoms): 15 to 345 s each on 16 vCPUs (AMD EPYC).", "r²SCAN+rVV10 single point on a slab, with a search for lower electronic states, 2 runs (72 to 77 atoms): 108 to 180 s each on 16 vCPUs (AMD EPYC).", "optB88-vdW single point on a slab, with a search for lower electronic states, 2 runs (72 to 77 atoms): 43 to 71 s each on 16 vCPUs (AMD EPYC).", "RPBE single point on a slab, with a search for lower electronic states, 2 runs (72 to 77 atoms): 35 to 80 s each on 16 vCPUs (AMD EPYC).", "rev-vdW-DF2 force constants of an adsorbate by finite differences in the DFT code (77 atoms): 649 s on 16 vCPUs (AMD EPYC)."]}